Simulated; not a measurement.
{"formula": "ZnCoSi2O6", "space_group": "C2/c", "property": "lattice thermal conductivity", "of": {"temperature_K": 600}, "method": {"name": "the phonons' Boltzmann equation with three-phonon, four-phonon and isotope scattering but none by spins, and wave-like tunnelling between branches, on forces from r²SCAN+U", "program": "The DFT code, phono3py 4.13 and FourPhonon 1.3, with our own scripts for the force constants", "known_error": "In our test of r²SCAN near 300 K on 7 crystals with such strongly damped phonons, it was typically a factor of 1.4 from the measured value, and mostly too low. None of those was a metal or a magnet, or held hydrogen."}, "notes": ["The crystal is taken as perfectly ordered, and any mixing of its elements on one kind of site, as in a solid solution, would usually lower the conductivity, and greatly if their masses differ widely.", "The conductivity is a mean over directions, for the perfect lattice as it is at 0 K, whether or not that survives to this temperature.", "The force constants were fitted to the forces in 36 randomly displaced supercells, with Born charges found by perturbation theory with PBEsol+U, on the crystal as relaxed in that, with a U of 3.32 eV on Co.", "The strongest bonds set the cubic forces' share, which says little of a loosely held atom.", "The carriers' medians are weighted by the heat that each mode carries, and that of the free path needn't be the product of the other two. These medians follow whichever modes still carry the heat, so more scattering can raise them.", "Branches are counted from the lowest at each wavevector.", "The phonons' mesh has 350 wavevectors, and a listed mode's share of the heat is that of all its equivalent wavevectors together. The modes nearest Γ also stand for the longer waves that the mesh misses, so their shares, and those of the lowest frequencies, depend on the mesh.", "Tunnelling between branches is in the conductivity, and is left out of the shares of the heat and of the medians.", "An element's sites are numbered in the order in which the structure lists them.", "The heat capacity and the diffusivity too are the vibrations' alone.", "Wavevectors q are in the reciprocal axes of the conventional cell.", "The remaining notes are on the crystal's structure and ground state.", "In our tests on oxides, the gap in r²SCAN with a U missed measured ones by 0.5 eV on average, and was about as often too wide as too narrow.", "r²SCAN+U can choose the wrong magnetic order, or give one to a crystal that really has none."], "caution": "Some of these results are doubtful; see the notes after them.", "structure": {"cell": {"a": 9.753, "b": 9.132, "c": 5.304, "beta": 111.01}, "sites": [["Zn", "4e", 0, 0.2357, 0.25], ["Co", "4e", 0, 0.8981, 0.25], ["Si", "8f", 0.1961, 0.4154, 0.7298], ["O", "8f", 0.1201, 0.259, 0.6241], ["O", "8f", 0.1246, 0.084, 0.1514], ["O", "8f", 0.1427, 0.4732, 0.9709]], "relaxed_in": "r²SCAN+U (U = 2.3 eV on Co)", "starting_structure": "a calculated one from the Materials Project"}, "values": {"conductivity_W_per_m_K": 3.3, "conductivity_by_axis_W_per_m_K": {"a": 2.5, "b": 2.5, "c": 4.6}, "principal_conductivities_W_per_m_K": [2.5, 2.5, 4.9], "isotopically_pure_conductivity_W_per_m_K": 3.3, "conductivity_in_100_nm_grains_W_per_m_K": 2.8, "conductivity_by_axis_within_one_100_nm_grain_W_per_m_K": {"a": 2.1, "b": 1.9, "c": 4.1}, "frequency_below_which_heat_is_carried_in_100_nm_grains_cm-1": {"50%": 87, "90%": 665}, "percent_of_heat_by_the_lowest_three_branches_in_100_nm_grains": 56, "lattice_thermal_diffusivity_mm2_per_s": 1.0, "isochoric_heat_capacity_MJ_per_m3_K": 3.3, "heat_carriers": {"median_free_path_nm": 12, "median_speed_km_per_s": 3.3, "median_lifetime_ps": 3.2, "percent_of_heat_capacity_that_carries_half_the_heat": 0.66}, "frequency_below_which_heat_is_carried_cm-1": {"50%": 74, "90%": 494}, "percent_of_heat_by_frequency_cm-1": {"0 to 100": 65, "100 to 200": 15, "200 to 300": 6, "300 to 400": 3, "400 to 500": 2, "500 to 600": 1, "600 to 700": 2, "700 to 800": 3, "over 800": 4}, "percent_of_heat_by_branch": {"1": 21, "2": 27, "3": 17, "4": 2, "5": 2, "6": 2, "7 to 60": 30}, "modes_that_carry_the_most_heat": [{"branch": 2, "at": "q = (0, 1/5, 0)", "equivalent_wavevectors": 2, "frequency_cm-1": 29, "speed_km_per_s": 4.0, "lifetime_ps": 56, "percent_of_heat": 6.2}, {"branch": 3, "at": "q = (1/5, 0, 0)", "equivalent_wavevectors": 2, "frequency_cm-1": 51, "speed_km_per_s": 6.9, "lifetime_ps": 10, "percent_of_heat": 3.5}, {"branch": 2, "at": "q = (0, 0, 1/7)", "equivalent_wavevectors": 2, "frequency_cm-1": 40, "speed_km_per_s": 4.1, "lifetime_ps": 21, "percent_of_heat": 3.2}, {"branch": 1, "at": "q = (1/5, 1/5, 0)", "equivalent_wavevectors": 4, "frequency_cm-1": 33, "speed_km_per_s": 3.2, "lifetime_ps": 22, "percent_of_heat": 2.8}, {"branch": 3, "at": "q = (0, 1/5, 0)", "equivalent_wavevectors": 2, "frequency_cm-1": 42, "speed_km_per_s": 5.6, "lifetime_ps": 11, "percent_of_heat": 2.5}, {"branch": 3, "at": "q = (1/5, 1/5, 0)", "equivalent_wavevectors": 4, "frequency_cm-1": 68, "speed_km_per_s": 6.2, "lifetime_ps": 4.8, "percent_of_heat": 2.3}, {"branch": 1, "at": "q = (1/5, 0, 0)", "equivalent_wavevectors": 2, "frequency_cm-1": 27, "speed_km_per_s": 4.1, "lifetime_ps": 16, "percent_of_heat": 1.9}, {"branch": 3, "at": "q = (0, 0, 1/7)", "equivalent_wavevectors": 2, "frequency_cm-1": 76, "speed_km_per_s": 6.6, "lifetime_ps": 4.6, "percent_of_heat": 1.8}], "heat_capacity_weighted_anharmonic_linewidth_percent_of_frequency": 4.4, "cubic_forces_at_classical_thermal_displacements_percent_of_harmonic": 19, "four_phonon_percent_of_heat_carrying_phonons_scattering": 14, "tunnelling_percent_of_conductivity": 24}, "ground_state": {"method": "r²SCAN+U", "program": "dft", "energy_above_hull_meV_per_atom": 12, "magnetic_order": "antiferromagnetic"}, "notes_on_the_results": {"notes": ["Those differ slightly, which adds to the error of any difference between the runs, and can by itself fail a check.", "The direction of the lowest principal value lies 1° from a.", "The forces are those of the antiferromagnetic state that was calculated, at 0 K. Its spins or orbitals then have less symmetry than the crystal, so the fit averages the force constants over their domains, and misses the harmonic forces by 0.6%. Heat that the spins carry is left out, and so is their scattering of phonons. That scattering would lower the lattice's part, above all where the spins are disordered. In our test at 300 K, MnF₂, MnO and MnTe, and NiO and Fe₂O₃ with a U, came out at 0.7 to 1.4 times their measured conductivities, but Cr₂O₃ at 3.4 times.", "The conductivity would be 14% higher without four-phonon scattering, and 1% lower in the relaxation-time approximation.", "Our own correction for the longest sound waves, which phono3py's mesh samples poorly, gives 12% of the conductivity.", "The grains' walls are taken to scatter every phonon. The conductivity in grains includes 0.79 W/(m K) of tunnelling, which was calculated again with the walls' scattering added to the modes' widths. The values by axis within one grain include tunnelling.", "Tunnelling isn't calculated again for the mean values without four-phonon scattering and with one isotope of each element, but is held at 0.79 W/(m K).", "By the fitted force constants, the lowest optical mode at Γ is 110 cm⁻¹, with 75% of its kinetic energy on O (65% on O3 and 10% on O1) and 11% on Zn; and the lowest mode of the waves that double the cell, at the zone-boundary point q = (1, 0, 0), is 44 cm⁻¹, with 60% of its kinetic energy on O (46% on O3), 17% on Zn and 14% on Si. A mode can be low because its atoms are heavy, so these shares needn't show which atom is held most loosely.", "At 600 K its phonons are strongly damped. Heat then also shifts their frequencies, which is left out, and can change the value by a third or more.", "A separate calculation of its harmonic spectrum, by frozen waves, found no imaginary mode at its own wavevectors."]}, "run_times": {"this_property": ["Drawing of randomly displaced supercells: 5 s on 4 vCPUs (AMD EPYC).", "r²SCAN+U single point, with its SCF unconverged, 7 runs (spin-polarised): from 22 min (160 atoms, 4 k-points) to 2.2 h (200 atoms, 4 k-points) on 16 vCPUs (Intel Xeon), summing to 6.9 h.", "r²SCAN+U single point, 7 runs (spin-polarised): from 41 min (160 atoms, 3 k-points) to 2.1 h (200 atoms, 4 k-points) on 32 vCPUs (Intel Xeon), summing to 8.4 h.", "r²SCAN+U single point (200 atoms, 1 k-point, spin-polarised): 31 min on 16 vCPUs (Intel Xeon).", "r²SCAN+U single point, 32 runs (spin-polarised): from 68 s (120 atoms, 4 k-points) to 15 min (200 atoms, 2 k-points) on 16 vCPUs, summing to 3.4 h.", "PBEsol+U single point, 2 runs (40 atoms, 24 k-points, spin-polarised): 28 to 76 s each on 4 vCPUs (Intel Xeon 6975P-C).", "PBEsol+U search for the lowest filling of the orbitals (40 atoms, 6 k-points, spin-polarised, light settings): 3.0 min on 4 vCPUs (Intel Xeon Platinum 8488C).", "PBEsol+U relaxation (40 atoms, 24 k-points, spin-polarised, 8 steps): 40 s on 16 vCPUs (Intel Xeon).", "PBEsol+U relaxation (40 atoms, 84 k-points, spin-polarised, 2 steps): 5 s on one H100 GPU.", "PBEsol+U single point with band energies, 2 runs (40 atoms, 84 k-points, spin-polarised): 2.5 min (bands at 67 k-points) and 3.2 min (bands at 22 k-points) on 4 vCPUs.", "PBEsol+U DFPT permittivity and Born charges with their ground state (40 atoms, 24 k-points, 144-point k-mesh for the field's response in a reduced basis, spin-polarised): 12 min on 32 vCPUs (Intel Xeon).", "phono3py and FourPhonon, phonon Boltzmann transport with three-phonon scattering and randomly sampled four-phonon processes, after a fit of force constants to given forces (20 atoms, 350 three-phonon q-points): 6.0 min on 16 vCPUs (AMD EPYC).", "Together these used 452 vCPU-hours and 5 s of an H100."]}}